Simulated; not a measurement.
{"formula": "AlSb", "space_group": "F-43m", "property": "sound speeds, the Debye temperature, and rough estimates of the thermal conductivity", "method": {"name": "Christoffel's equation for sound, starting from the crystal as relaxed in optB88-vdW", "program": "VASP 6.6.1", "run_in": "optB88-vdW", "by_quantity": ["Debye temperature, longitudinal speed of sound, transverse speed of sound: optB88-vdW, from the elastic constants"], "in_general": "The elastic constants, from strained cells in the ground state's own method, give the speeds and the Debye temperature. Cahill's model gives the conductivity of a glass, and Slack's formula a rough one for the crystal, with no scattering calculated and the anharmonicity guessed from Poisson's ratio. In our test on 51 measured crystals, with r²SCAN's elastic constants, Slack's was typically off by a factor of 2.6, either way. The ground state's own program gives the stresses. Our own scripts fit the elastic constants to them, and apply the published formulas."}, "structure": {"cell": {"a": 6.215}, "sites": [["Al", "4a", 0, 0, 0], ["Sb", "4c", 0.25, 0.25, 0.25]], "relaxed_in": "optB88-vdW", "starting_structure": "a measured one from the Crystallography Open Database"}, "values": {"longitudinal_sound_speed_of_a_polycrystal_in_km/s": 4.65, "shear_sound_speed_of_a_polycrystal_in_km/s": 2.68, "Debye_mean_of_the_sound_speeds_in_km/s": 2.95, "highest_sound_speed_in_any_direction_in_km/s": 4.93, "lowest_sound_speed_in_any_direction_in_km/s": 2.23, "acoustic_impedance_of_a_polycrystal_in_MRayl": 19.1, "Debye_temperature_from_the_elastic_constants_in_K": 283, "least_lattice_thermal_conductivity_at_300_K_by_Cahill's_model_in_W/(m_K)": 0.54, "lattice_thermal_conductivity_at_300_K_by_Slack's_formula_in_W/(m_K)": 15.4}, "notes_on_the_results": {"notes": ["Sound, from the elastic constants by VASP's optB88-vdW: in a polycrystal 4.65 km/s lengthwise and 2.68 in shear, from a bulk modulus of 49.7 GPa, a shear modulus of 29.5 GPa and a density of 4.12 g/cm³. Its acoustic impedance is 19.1 MRayl.", "The three waves' speeds in km/s are 4.32, 3.03 and 3.03 along a. Over all directions they range from 2.23 to 4.93.", "Debye temperature: 283 K, from a mean speed of 2.95 km/s, which is over the single crystal's directions and weights the slowest waves most.", "Cahill's model gives 0.54 W/(m K) at 300 K for the conductivity that its lattice would have as a glass, which is roughly the least that it could have.", "Slack's formula gives 15 W/(m K) at 300 K, for 2 atoms in the primitive cell and a Grüneisen parameter of 1.51, which is only guessed from Poisson's ratio, 0.25. No scattering of phonons was calculated."]}, "run_times": {"this_calculation": ["The learned potential PET-OMat, finite-difference Hessian to precondition DFT's relaxation, 2 runs (2 atoms): 9 s each on 4 vCPUs (AMD EPYC).", "VASP, optB88-vdW relaxation in a fixed cell for the elastic constants, 2 runs (2 atoms, 7×7×7 k-mesh, 2 steps): 26 to 37 s each on 16 vCPUs (AMD EPYC).", "Together these used 18 vCPU-minutes."]}}